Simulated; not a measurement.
{"formula": "La3IrPd2", "space_group": "Cmmm", "property": "Bader charges", "method": {"name": "r²SCAN, with Bader's analysis of the density", "program": "our DFT code", "known_error": "In our tests on over 100 crystals, our DFT code's and VASP's mean charges of an element differed by 0.01 e in the median, and by about 0.3 e at most, in perchlorates, where our DFT code's match a calculation with all the electrons."}, "notes": ["Sites are numbered by element in the order of the structure's list, and are given only where an element's atoms differ by 0.05 e or more.", "A Bader charge is not an oxidation state: in a salt it's usually smaller, and in an alloy it also counts how the atoms share the space.", "Our own script averages the atoms' charges, and gives any maximum of the density on a bond between two like atoms of a non-metal or metalloid to those atoms.", "Electrons between the atoms, as in an electride, count as an atom's unless the density has a maximum there.", "The values leave out spin–orbit coupling."], "structure": {"cell": {"a": 5.091, "b": 15.552, "c": 7.302}, "sites": [["La", "4k", 0, 0, 0.2466], ["La", "8n", 0, 0.3291, 0.2373], ["Ir", "4i", 0, 0.1535, 0], ["Pd", "2b", 0.5, 0, 0], ["Pd", "2c", 0.5, 0, 0.5], ["Pd", "4j", 0, 0.1696, 0.5]], "relaxed_in": "r²SCAN", "starting_structure": "a calculated one from the Alexandria database"}, "values": {"mean_charges_e": {"La": 1.4, "Ir": -1.74, "Pd": -1.23}, "charges_of_unlike_sites_e": {"Pd1": -1.13, "Pd2": -1.32, "Pd3": -1.24}, "mean_basin_volumes_Å3": {"La": 21.4, "Ir": 28.2, "Pd": 26.1}}, "ground_state": {"method": "r²SCAN", "program": "our DFT code", "energy_above_hull_meV_per_atom": 81, "magnetic_order": "none"}, "run_times": {"this_property": ["Our DFT code, r²SCAN single point with Bader charges (12 atoms, 320 k-points): 24 s on 16 vCPUs (Intel Xeon)."]}}